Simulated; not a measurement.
{"formula": "Y6Te3SeS2", "space_group": "C2/m", "property": "electric field gradients and quadrupole couplings", "method": {"name": "r²SCAN+rVV10", "program": "dft", "known_error": "In our tests on 74 crystals, 83 quadrupole couplings of various elements lay typically 10% from the measured ones, and within 25% four times in five, though small ones can be far off."}, "notes": ["The gradients are for atoms at rest. Vzz is the tensor's principal value of largest size. A coupling is the size of eQVzz/h, for the isotope's tabulated quadrupole moment Q (Stone, IAEA, INDC(NDS)-0833, 2021). A site's number counts its element's sites in the structure's order.", "Spin–orbit coupling is left out, which can move the gradients at and beside Te. In our tests it moved some heavy elements' by next to nothing, and Bi's in Bi₂Se₃ by over half."], "caution": "Some of these results are doubtful; see the notes after them.", "structure": {"cell": {"a": 7.11, "b": 12.335, "c": 7.311, "beta": 108.93}, "sites": [["Y", "4i", 0.2216, 0, 0.7042], ["Y", "8j", 0.2423, 0.3272, 0.7076], ["Te", "2a", 0, 0, 0], ["Te", "4g", 0, 0.3372, 0], ["Se", "2d", 0, 0.5, 0.5], ["S", "4h", 0, 0.1675, 0.5]], "relaxed_in": "r²SCAN+rVV10", "starting_structure": "a calculated one from the Alexandria database"}, "values": {"sites": {"Y1": {"Vzz_1e21_V_per_m2": 0.41, "asymmetry": 0.88}, "Y2": {"Vzz_1e21_V_per_m2": 0.64, "asymmetry": 0.27}, "Te1": {"Vzz_1e21_V_per_m2": 6.58, "asymmetry": 0.79}, "Te2": {"Vzz_1e21_V_per_m2": 6.52, "asymmetry": 0.33}, "Se": {"Vzz_1e21_V_per_m2": -2.24, "asymmetry": 0.15}, "S": {"Vzz_1e21_V_per_m2": -0.59, "asymmetry": 0.08, "Vzz_axis": "at 56° to its shortest bond (to Y)", "isotope": "33S", "quadrupole_coupling_size_MHz": 0.988, "highest_NQR_line_MHz": 0.495}}}, "ground_state": {"method": "r²SCAN+rVV10", "program": "dft", "energy_above_hull_meV_per_atom": 38, "magnetic_order": "none"}, "notes_on_the_results": {"notes": ["By Löwdin's projections, S's p orbital along the axis of Vzz holds 1.57 electrons, and the two across it 1.54 each on average. These counts move charge from anions to cations, so they compare only between sites with like neighbours, and to about 0.03 electron. In our tests an imbalance of under 0.2 electron followed the gradient poorly.", "At Y1, Y2, Te1, Te2 and Se, a coarser mesh of k-points may change the gradient by up to a quarter, or by 0.04 × 10²¹ V/m² where it is small.", "Where the asymmetry is near 1, Vzz's sign and axis say little."]}, "run_times": {"this_property": ["r²SCAN+rVV10 single point with electric field gradients, 2 runs (12 atoms): 15 s (288 k-points) and 25 s (648 k-points) on 16 vCPUs (AMD EPYC).", "r²SCAN+rVV10 single point (12 atoms, 288 k-points): 23 s on 16 vCPUs (AMD EPYC).", "Together these used 17 vCPU-minutes."]}}